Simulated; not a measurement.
{"formula": "GdB6", "space_group": "Pm-3m", "property": "the elastic constants, and the bulk, shear and Young's moduli", "method": {"name": "small strains, starting from the crystal as relaxed in vdW-DF2", "program": "VASP 6.6.1", "run_in": "vdW-DF2", "as_run": ["VASP strained the relaxed crystal, in vdW-DF2."], "in_general": "The cell is strained slightly along each independent direction, its atoms are relaxed, and the elastic constants are read from the stresses, in the ground state's own method and magnetic order. The moduli are Hill's means for a dense polycrystal at 0 K. They say how a perfect crystal gives at first, and nothing of when it yields or breaks. Our DFT code, VASP or ABINIT gives the forces and stresses, and our own scripts fit the constants to them. Outside our DFT code they also relax the atoms, and they correct VASP's stress for its cutoff."}, "notes": ["VASP strained the relaxed crystal, in vdW-DF2."], "caution": "Some of these results are doubtful; see the notes after them.", "structure": {"cell": {"a": 4.146}, "sites": [["Gd", "1a", 0, 0, 0], ["B", "6f", 0.1996, 0.5, 0.5]], "relaxed_in": "vdW-DF2", "starting_structure": "a measured one from the Crystallography Open Database"}, "values": {"bulk_modulus_in_GPa": 161, "shear_modulus_in_GPa": 99, "Young's_modulus_in_GPa": 247}, "notes_on_the_results": {"notes": ["Elastic constants in GPa (atoms relaxed under strains of about 2%, averaged over magnetic domains): C₁₁ = 436, C₁₂ = 23.5, C₄₄ = 57.9.", "A polycrystal, by Hill's mean: bulk modulus 161 GPa, shear modulus 99.3 GPa, Young's modulus 247 GPa, Poisson's ratio 0.24. The crystal is so anisotropic that the mean is only a rough guide, since Reuss's and Voigt's bounds put the shear modulus between 81.3 and 117 GPa."]}, "run_times": {"this_calculation": ["The learned potential PET-OMat, finite-difference Hessian to precondition DFT's relaxation, 5 runs (14 atoms): 8 to 9 s each on 4 vCPUs (AMD EPYC), summing to 43 s.", "VASP, vdW-DF2 relaxation in a fixed cell for the elastic constants, 5 runs (14 atoms, 1,400 k-points, spin-polarised): from 12 min (2 steps) to 61 min (3 steps) on 16 vCPUs, summing to 2.6 h.", "Together these used 42 vCPU-hours."]}}